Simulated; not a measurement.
{"formula": "Lu2SiO5", "space_group": "P2_1/c", "property": "point defect", "of": {"defect": "Al on Si's site"}, "method": {"name": "r²SCAN supercell at one k-point, searched from several starting structures in PBEsol, corrected for its size, and set against HSE06's band edges", "program": "VASP 6.6.1, with our DFT code for the band edges and the permittivity, and pydefect 0.10.1 for the correction", "known_error": "Twenty-four acceptors' levels were 0.26 eV from measured ones on average, and mostly too deep, and localised holes were up to 0.8 eV too deep; formation energies were 0.5 eV off for Schottky and Frenkel pairs, nearly all in halides, and a like calculation of neutral oxygen vacancies was 0.8 eV off."}, "notes": ["Charges from +1 to −1 were calculated, in a supercell of 128 atoms whose images lie 12.1 Å apart. There, at one mean-value k-point, away from Γ, VASP relaxed ten defect structures with PBEsol, and then, with r²SCAN, the best at each charge that the defect held. A relaxation stops, often at its first step in the second functional, once it is predicted to gain under 4 meV more in the first or 8 meV in the second, and that gain is counted. One that runs out of steps may have up to 50 meV left. The size correction (after Kumagai and Oba) uses a static permittivity of 10.6 to 12.7 by axis.", "The remaining notes are on the crystal's structure and ground state.", "A real form can lie above another if it is made at high pressure or temperature. DFT can also misrank two forms, as r²SCAN puts rutile above anatase, and hcp Co above bcc.", "The gap in r²SCAN is typically 20 to 30% too narrow, by our tests."], "caution": "Some of these results are doubtful; see the notes after them.", "structure": {"cell": {"a": 9.044, "b": 6.636, "c": 6.609, "beta": 101.55}, "sites": [["Lu", "4e", 0.0328, 0.1187, 0.2296], ["Lu", "4e", 0.3557, 0.141, 0.0082], ["Si", "4e", 0.2978, 0.5966, 0.0002], ["O", "4e", 0.1081, 0.1216, 0.925], ["O", "4e", 0.1152, 0.6455, 0.9769], ["O", "4e", 0.2884, 0.0599, 0.3023], ["O", "4e", 0.3565, 0.0632, 0.6842], ["O", "4e", 0.3993, 0.704, 0.5031]], "relaxed_in": "r²SCAN", "starting_structure": "a measured one from the Crystallography Open Database"}, "values": {"host_band_gap_eV": 6.35, "stable_charges": [0, -1], "further_charges_may_be_stable": true, "transition_levels": [{"charges": "0/-1", "above_valence_band_eV": 1.49, "below_conduction_band_eV": 4.86, "kind": "hole localised at the defect"}], "formation_energy_with_fermi_level_at_valence_band_top_eV": {"+1": 2.25, "0": 1.66, "-1": 3.15}, "formation_energy_with_fermi_level_in_mid_gap_eV": -0.02, "growth_for_these_energies": {"favours_the_defect": "most", "chemical_potentials_from_elements_at_0_K_eV": {"Al": -6.79, "Si": -7.37}, "in_equilibrium_with": ["the phases into which the crystal would decompose, in its place", "O₂ gas at 1000 K and 1 bar", "solid Lu₂O₃ from the Materials Project", "solid Lu₆Si₄O₁₇ (structure by analogy)", "solid Lu₃Al₅O₁₂ from the Materials Project"]}, "unpaired_electrons": {"0": 1, "-1": 0}, "capture_of_a_carrier": {"charge_before": 0, "captures": "electron", "zero_phonon_line_eV": 4.86, "relaxation_energy_eV": 1.24, "mean_phonon_energy_meV": 64, "huang_rhys_factor": 19.5, "classical_barrier_to_nonradiative_capture_eV": 2.63, "emission_peak_if_radiative_eV": 3.62, "emission_width_at_300_K_eV": 0.72}}, "ground_state": {"method": "r²SCAN", "program": "our DFT code", "energy_above_hull_meV_per_atom": 19, "magnetic_order": "none"}, "notes_on_the_results": {"notes": ["Aligned by the mean electrostatic potential, HSE06's valence-band top lies 0.83 eV below r²SCAN's, and its conduction-band bottom 0.29 eV above r²SCAN's, whose gap is 5.22 eV with the supercell's settings. Unless it is said below, a deep level stays put while those edges move, so its depth changes by that edge's shift.", "At the level (0/−1) the hole is localised on a single O (one with 1 Al and 2 Lu neighbours). Its energy is taken from the orbital that it empties, in the distorted cell with that orbital filled, since r²SCAN would spread it out, and moves with the valence-band top from r²SCAN to HSE06. It isn't known whether the defect can turn positive, since no starting structure put a second hole into the first one's distortion.", "At a charge of −1, it has 4 O at 1.72 to 1.80 Å, where Si had 4 O at 1.61 to 1.66 Å. At a charge of 0 the defect has the localised hole. 69% of its orbital is on one O, with 17% on another O nearby. The first O's bond to Al, of 1.72 Å, lengthens by 0.07 Å, and its 2 bonds to Lu, of 2.18 Å, lengthen by between 0.09 and 0.12 Å. Farther out, one O at 2.68 Å moves most, by 0.24 Å inwards.", "At a charge of +1 it or the atoms near it can rearrange, but the best such structure that was found misses being stable by 0.59 eV where it comes nearest: it has 4 O at 1.70 to 1.76 Å, where Si had 4 O at 1.61 to 1.66 Å, and lies 0.3 Å off the site, and one O atom has moved 1.7 Å off its site.", "These energies put the crystal 8 meV per atom above its competing phases of other formulas, which is within the functional's error, so it is taken as level with them, which narrows the chemical potentials' range or fixes them.", "At a charge of 0 the defect can capture an electron from the conduction-band bottom, which frees 4.86 eV. The atoms then move, by 3.1 amu^½ Å in mass-weighted distance, and give 1.24 eV to phonons, so the emission peaks at 3.62 eV. Of that relaxation, 0.33 eV is the correction for the cell's size, mostly for the ions' polarisation beyond it. The motion and its forces are only those within the cell. By the forces that set off that motion, the phonons' mean energy is 64 meV, and so the Huang–Rhys factor is 20. That makes the band 0.66 eV wide at half its height in the cold, and 0.72 eV at 300 K. The two states' parabolas cross 2.6 eV up, which is the classical barrier to capture without light. Any error in HSE06's gap passes into these energies. Stiff modes rule the phonons' mean energy, so the Huang–Rhys factor is a lower bound. In our tests in GaN, this method's emission peaks were 0.15 to 0.9 eV too low.", "By this method a hole also traps itself in the perfect crystal, by 0.69 eV, so no more than the rest of its depth binds it to the defect.", "O₂ is taken as no richer than at 1000 K and 1 bar, and all else is at 0 K. With the Fermi level less than 3.20 eV below the conduction-band bottom its energy is below zero, so it would form until it had pushed the Fermi level back.", "Only the nearest neighbours are listed, so longer bonds may be left out. HSE06 often makes so wide a gap too narrow, by a few tenths of an eV or, in the widest, by over 2 eV, so levels may lie further from one edge or both than is given, and one just inside the true gap may be missed. The edges' error also passes into the formation energies of charged states, and of those with a shallow or localised carrier.", "The remaining notes are on the crystal's structure and ground state.", "The crystal lies 19 meV per atom above another structure of this formula, a measured one (COD 2300211) in space group C2/c."]}, "run_times": {"this_property": ["Our DFT code, r²SCAN single point (32 atoms, 24 k-points): 24 s on 4 vCPUs (AMD EPYC).", "Our DFT code, HSE06 single point with band energies (32 atoms, 18 k-points, bands at 2 k-points): 2.9 min on 16 vCPUs (AMD EPYC).", "Our DFT code, r²SCAN single point with band energies (32 atoms, 54 k-points, bands at 4 k-points): 13 s on 16 vCPUs (AMD EPYC).", "Our DFT code, r²SCAN DFPT Γ-point phonons, permittivity and Born charges with their ground state (32 atoms, 24 k-points, further k-points of its own for the field's response): 2.2 min on 16 vCPUs (AMD EPYC).", "pydefect, finite-size charge corrections, 17 runs: 2 to 7 s each on 4 vCPUs, summing to 55 s.", "Its runs, timed or not, include those on the perfect crystal, and any on an element, but not those behind its hull of competing phases."]}}